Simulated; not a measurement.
{"formula": "La5Pb3C", "space_group": "P6_3/mcm", "property": "plasma frequency and Fermi velocity", "method": {"name": "r²SCAN", "program": "The DFT code and BoltzTraP2 26.3.1", "known_error": "In our tests on 28 metals, its plasma frequencies missed the measured ones by 13% in the median and were mostly too high, most of all in the magnets Fe and FeSn, at 1.7 and 2.6 times the measured."}, "notes": ["BoltzTraP2 interpolated the bands from 3969 irreducible k-points. The sums over the Fermi surface are at 300 K, without spin–orbit coupling. The plasma frequency is Drude's, unscreened. All electrons are taken to have one mean free path λ, which isn't calculated. Correlations that make electrons heavier are left out.", "These are the figures of the magnetic order that is given, and can change much with that order."], "caution": "The crystal's structure or ground state is in some doubt; see the notes after the results.", "structure": {"cell": {"a": 9.601, "c": 7.026}, "sites": [["La", "4d", "1/3", "2/3", 0], ["La", "6g", 0.2109, 0, 0.25], ["Pb", "6g", 0.5869, 0, 0.25], ["C", "2b", 0, 0, 0]], "relaxed_in": "r²SCAN", "starting_structure": "a calculated one from the Materials Project"}, "values": {"plasma_frequency_eV": 1.22, "rms_fermi_velocity_1e5_m_per_s": 1.5, "resistivity_times_mean_free_path_1e-16_ohm_m2": 56.2, "lowest_plasma_frequency_eV": 0.89, "highest_plasma_frequency_eV": 1.69, "resistivity_times_mean_free_path_along_best_axis_1e-16_ohm_m2": 31.3, "resistivity_times_mean_free_path_along_worst_axis_1e-16_ohm_m2": 93.6, "spin_polarisation_of_current_percent": -42}, "ground_state": {"method": "r²SCAN", "program": "dft", "energy_above_hull_meV_per_atom": 37, "magnetic_order": "ferromagnetic", "kind_of_order_is_decided_in_this_method": false}, "notes_on_the_results": {"notes": ["The plasma frequency is 0.89 eV in the ab plane and 1.69 along c, with a root mean square of 1.22.", "The resistivity times λ is 93.6 × 10⁻¹⁶ Ω m² in the ab plane and 31.3 along c, with a harmonic mean of 56.2.", "The mean plasma frequency is 0.66 eV for the majority spin and 1.02 eV for the minority spin, which add in squares. In these sums the two spins have 0.16 and 0.62 states per eV and atom, with root-mean-square velocities of 1.81 and 1.42 × 10⁵ m/s. With one relaxation time, the current's spin polarisation is 42%, in favour of the minority spin.", "The remaining notes are on the crystal's structure and ground state.", "The magnetic order is undecided, since a rougher run with opposed spins, which are slight within the atomic spheres, ended near or below parallel spins and wasn't followed up. DFT often gives a metal weak moments that the real one lacks, so this one's may not be real.", "Spin–orbit coupling takes the ground state's density of states at the Fermi level from 0.74 to 0.90 per eV per atom. So large a change may come from a sharp peak, and is then unreliable."]}, "run_times": {"this_property": ["r²SCAN single point with band energies, 20 runs (18 atoms, 175 k-points, spin-polarised): from 57 s (bands at 20 k-points) to 5.2 min (bands at 661 k-points) on 16 vCPUs (AMD EPYC), summing to 56 min.", "BoltzTraP2, band interpolation and Boltzmann transport, 6 runs (18 atoms): from 4 s (20 bands, 20 irreducible k-points) to 27 s (21 bands, 1,425 irreducible k-points) on 4 vCPUs (Intel Xeon), summing to 57 s.", "BoltzTraP2, band interpolation and Boltzmann transport (18 atoms, 21 bands, 3,969 irreducible k-points): 2.7 min on 32 vCPUs (AMD EPYC).", "Together these used 16 vCPU-hours."]}}